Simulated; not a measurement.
{"formula": "CaHf4Ir5", "space_group": "P4/mmm", "property": "plasma frequency and Fermi velocity", "method": {"name": "r²SCAN", "program": "The DFT code and BoltzTraP2 26.3.1", "known_error": "In our tests on 28 metals, its plasma frequencies missed the measured ones by 13% in the median and were mostly too high, most of all in the magnets Fe and FeSn, at 1.7 and 2.6 times the measured."}, "notes": ["BoltzTraP2 interpolated the bands from 1936 irreducible k-points. The sums over the Fermi surface are at 300 K, without spin–orbit coupling. The plasma frequency is Drude's, unscreened. All electrons are taken to have one mean free path λ, which isn't calculated. Correlations that make electrons heavier are left out."], "values": {"plasma_frequency_eV": 4.54, "rms_fermi_velocity_1e5_m_per_s": 5.03, "resistivity_times_mean_free_path_1e-16_ohm_m2": 12.6, "lowest_plasma_frequency_eV": 3.89, "highest_plasma_frequency_eV": 4.83, "resistivity_times_mean_free_path_along_best_axis_1e-16_ohm_m2": 11.1, "resistivity_times_mean_free_path_along_worst_axis_1e-16_ohm_m2": 16.9}, "structure": {"cell": {"a": 3.248, "c": 17.204}, "sites": [["Ca", "1a", 0, 0, 0], ["Hf", "2g", 0, 0, 0.2093], ["Hf", "2g", 0, 0, 0.4044], ["Ir", "1d", 0.5, 0.5, 0.5], ["Ir", "2h", 0.5, 0.5, 0.1264], ["Ir", "2h", 0.5, 0.5, 0.313]], "relaxed_in": "r²SCAN", "starting_structure": "a calculated one from the Alexandria database"}, "ground_state": {"method": "r²SCAN", "program": "dft", "energy_above_hull_meV_per_atom": 45, "magnetic_order": "none"}, "notes_on_the_results": {"notes": ["The plasma frequency is 4.83 eV in the ab plane and 3.89 along c, with a root mean square of 4.54. On their own k-mesh, these sums have 0.56 states per eV and atom at the Fermi level.", "The resistivity times λ is 11.1 × 10⁻¹⁶ Ω m² in the ab plane and 16.9 along c, with a harmonic mean of 12.6."]}, "run_times": {"this_property": ["r²SCAN single point with band energies (10 atoms, 288 k-points, bands at 56 k-points): 43 s on 4 vCPUs (Intel Xeon).", "r²SCAN single point with band energies, 12 runs (10 atoms, 288 k-points): from 16 s (bands at 128 k-points) to 26 s (bands at 320 k-points) on 16 vCPUs, summing to 4.2 min.", "BoltzTraP2, band interpolation and Boltzmann transport, 5 runs (10 atoms, 9 bands): from 6 s (128 irreducible k-points) to 34 s (1,936 irreducible k-points) on 4 vCPUs, summing to 64 s.", "Together these used 74 vCPU-minutes."]}}